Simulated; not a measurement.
{"formula": "Ti3VAl2", "space_group": "Cmmm", "property": "magnetocrystalline anisotropy and orbital moments", "method": {"name": "r²SCAN with spin–orbit coupling, in the projected form, by second variation, summed by tetrahedra", "program": "dft", "known_error": "On 20 ferromagnetic metals in our tests, given their measured structures and orders, it had the measured easy direction for 16 and the anisotropy constant within a factor of two for 10, but another order can reverse its sign. r²SCAN has no unique form for spins that can tilt. On 60 random magnets with small cells, in the DFT code but with smearing, older PAW data and coarser k-meshes, the spin–orbit part in its multicollinear form, which we trust less, differed from the projected form's by a median of 21%, and had the other sign for 6. In the projected form, second variation came within 10% of self-consistent runs for 56 of the 58 of those that had both."}, "notes": ["The anisotropy is for 0 K, and includes the dipolar energy. We haven't tested the orbital moments against measurements.", "An element's sites are numbered as they come in the structure.", "The remaining notes are on the crystal's structure and ground state.", "r²SCAN can give a metal moments that are too large, or that the real one lacks, and can choose the wrong order."], "caution": "The crystal's structure or ground state is in some doubt; see the notes after the results.", "values": {"anisotropy_constant_MJ_per_m3": 0.0095, "anisotropy_energy_meV_per_magnetic_atom": 0.0056, "easy_axis": "b", "hard_axis": "a", "direction_is_clear_of_the_k_point_error": true, "spin_magnetisation_T": 0.1, "orbital_moments_μB": {"spins along b": {"Ti1": -0.003, "V": -0.014}, "spins along c": {"Ti1": -0.003, "V": -0.015}}}, "structure": {"cell": {"a": 4.508, "b": 13.52, "c": 6.236}, "sites": [["Ti", "4k", 0, 0, 0.2447], ["Ti", "8n", 0, 0.3291, 0.2388], ["V", "4i", 0, 0.163, 0], ["Al", "2b", 0.5, 0, 0], ["Al", "2c", 0.5, 0, 0.5], ["Al", "4j", 0, 0.164, 0.5]], "relaxed_in": "r²SCAN", "starting_structure": "a calculated one from the Alexandria database"}, "ground_state": {"method": "r²SCAN", "program": "dft", "energy_above_hull_meV_per_atom": 25, "magnetic_order": "ferromagnetic"}, "notes_on_the_results": {"notes": ["Spin–orbit coupling is added to the collinear state by second variation. In r²SCAN the spin moments within atomic spheres are Ti1 −0.14, Ti2 −0.18, V 1.26 μB.", "The easiest direction is b. Spins along c cost 0.0056 meV per magnetic atom more, and along a, the hardest, 0.0068. The barrier between the first two is K = 0.0095 MJ/m³, to within about 0.0011 from the k-points and how they are summed.", "In meV per magnetic atom, the energy along c less that along b is made of −0.0012 from spin–orbit coupling in second variation with smearing, +0.0012 from removing the smearing and +0.0056 from the dipolar fields between the atoms (without a sample's shape). Half the change in each element's spin–orbit energy is Ti −0.0009, V +0.0000, Al −0.0004. That splits what two elements cause together equally between them, and would add up to the first part if second order were exact. The shares leave out what removing the smearing adds, so they are at best a rough guide to which element causes the anisotropy.", "Orbital moments are means over a site's atoms, projected on orthogonalised (Löwdin) atomic orbitals, in second variation, and positive where parallel to the atom's spin.", "The anisotropy field 2|K|/M would be 0.240 T and the hardness 1.10, but no field, magnetic hardness or energy product is given as a value where μ₀M is under 0.2 T.", "The dipolar part is summed over the spin density of the run without spin–orbit coupling. It leaves out each atom's field on itself, taking an atom to be all the points that lie nearest to it. With touching spheres as the atoms, it would be +0.0053 meV per magnetic atom, in place of +0.0056.", "In its projected form, r²SCAN sees the spin density only along the direction that is being tested, so a tilt of the spins away from that direction has no exchange field.", "The finest k-mesh has 2,400 points. The directions' energies are summed on it by tetrahedra, which have no smearing but converge more slowly with the k-mesh. The density, the spin and orbital moments and the elements' shares have a Gaussian smearing of 0.1 eV. The PAW data and the cutoff, of 429 eV, are the defaults of the DFT code.", "The remaining notes are on the crystal's structure and ground state.", "Another structure of this formula, one built by analogy with a form of Ti₃NbAl₂, in space group P-3m1, lies 24 meV per atom below the crystal."]}, "run_times": {"this_property": ["r²SCAN single point (12 atoms, 300 k-points, spin-polarised): 83 s on 4 vCPUs (Intel Xeon).", "NumPy and SciPy, dipolar sum over the spin density: 13 s on 4 vCPUs (Intel Xeon).", "r²SCAN single point with force-theorem magnetic anisotropy, continued from the converged state (12 atoms, 300 k-points, 2,400-point k-mesh for the non-self-consistent bands, spin-polarised): 12 min on 4 vCPUs (Intel Xeon).", "Together these used 53 vCPU-minutes."]}}